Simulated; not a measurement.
{"formula": "Mg2NbPd9", "space_group": "P4/mmm", "property": "Bader charges", "method": {"name": "r²SCAN, with Bader's analysis of the density", "program": "our DFT code", "known_error": "In our tests on over 100 crystals, our DFT code's and VASP's mean charges of an element differed by 0.01 e in the median, and by about 0.3 e at most, in perchlorates, where our DFT code's match a calculation with all the electrons."}, "notes": ["Sites are numbered by element in the order of the structure's list, and are given only where an element's atoms differ by 0.05 e or more.", "A Bader charge is not an oxidation state: in a salt it's usually smaller, and in an alloy it also counts how the atoms share the space.", "Our own script averages the atoms' charges, and gives any maximum of the density on a bond between two like atoms of a non-metal or metalloid to those atoms.", "Electrons between the atoms, as in an electride, count as an atom's unless the density has a maximum there."], "values": {"mean_charges_e": {"Mg": 1.61, "Nb": 1.55, "Pd": -0.53}, "charges_of_unlike_sites_e": {"Pd1": -0.44, "Pd2": -0.57, "Pd3": -0.6, "Pd4": -0.5}, "mean_basin_volumes_Å3": {"Mg": 5.5, "Nb": 12.5, "Pd": 17.7}}, "structure": {"cell": {"a": 3.932, "c": 11.824}, "sites": [["Mg", "2g", 0, 0, 0.3362], ["Nb", "1a", 0, 0, 0], ["Pd", "1c", 0.5, 0.5, 0], ["Pd", "2e", 0, 0.5, 0.5], ["Pd", "2h", 0.5, 0.5, 0.3297], ["Pd", "4i", 0, 0.5, 0.1617]], "relaxed_in": "r²SCAN", "starting_structure": "a calculated one from the Alexandria database"}, "ground_state": {"method": "r²SCAN", "program": "our DFT code", "energy_above_hull_meV_per_atom": 17, "magnetic_order": "none"}, "run_times": {"this_property": ["Our DFT code, r²SCAN single point with Bader charges (12 atoms, 486 k-points): 33 s on 4 vCPUs (AMD EPYC)."]}}